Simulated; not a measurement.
{"formula": "YAuSi", "space_group": "P6_3/mmc", "property": "core-level shift in X-ray photoemission", "of": {"line": "Y 3d", "reference": "yttrium, in space group 194"}, "method": {"name": "r²SCAN without spin–orbit coupling, with a core electron lifted to the Fermi level on one atom in a supercell of 108 atoms, and the valence electrons relaxed (ΔSCF). Our own script subtracts the reference crystal's result", "program": "VASP 6.6.1", "known_error": "In our tests on 43 lines of metals it missed the measured shifts by 0.3 eV on average, and Pd's and Pt's in intermetallics were about 0.6 too high."}, "notes": ["A positive shift is a higher binding energy than the reference's. The initial-state part is from the level's depth in the ground state, and the screening part is positive where the hole is screened less well than in the reference. Satellites, vibrations and surfaces are left out.", "The level's depth is from the crystal's own cell, and the screening part from two runs of the supercell with the same settings, with the hole and without. There the hole's atom is a species of its own, and the others may have softer PAW files.", "The reference was calculated at its measured structure.", "The remaining notes are on the crystal's structure and ground state.", "A measured crystal that otherwise matches it is reported with a distortion to a lower symmetry, which the calculated one lacks."], "structure": {"cell": {"a": 4.247, "c": 7.947}, "sites": [["Y", "2a", 0, 0, 0], ["Au", "2c", "1/3", "2/3", 0.25], ["Si", "2d", "1/3", "2/3", 0.75]], "relaxed_in": "r²SCAN", "starting_structure": "a measured one from the Crystallography Open Database"}, "values": {"binding_energy_from_the_fermi_level_eV": 156.51, "binding_energy_shift_eV": 0.71, "initial_state_part_eV": 0.43, "screening_part_eV": 0.28, "counted_from": "the Fermi level", "reference_counted_from": "the Fermi level"}, "ground_state": {"method": "r²SCAN", "program": "our DFT code", "energy_above_hull_meV_per_atom": 0, "magnetic_order": "none"}, "notes_on_the_results": {"notes": ["The remaining notes are on the crystal's structure and ground state.", "The crystal's relaxation began in space group P6_3mc with 6 atoms in the primitive cell, and ended within 0.03 Å of the higher symmetry of space group P6_3/mmc."]}, "run_times": {"this_property": ["VASP, r²SCAN ground state with its core levels, 2 runs: 54 s (2 atoms, 3,888 k-points) and 3.4 min (6 atoms, 1,008 k-points) on 16 vCPUs.", "VASP, r²SCAN ΔSCF core-level binding energy from a ground state and a core-hole run, 2 runs: 9.4 min (36 atoms, 3×3×3 k-mesh) and 1.7 h (108 atoms, 18 k-points) on 16 vCPUs (AMD EPYC).", "Together these used 31 vCPU-hours.", "Its runs, timed or not, include those on its reference."]}}